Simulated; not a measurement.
{"material": "amorphous Ge₂₁P₉Se₇₀", "nominal_atomic_percent": {"Ge": 21.0, "P": 9.0, "Se": 70.0}, "how_its_cells_were_made": "A learned potential (a NEP) cooled 6 melts of about 100 atoms (starting temperature 1200 K) at 0.7 K/ps, under 0.3 GPa, and another, PET-MAD, annealed them. VASP, in r²SCAN+rVV10 without spin, then relaxed each glass's atoms and volume at 0 K. The melts were cooled under a load, which was chosen to bring six trial glasses near their measured densities. So fast a quench leaves more disorder than a real glass has, and the composition may really crystallise or unmix.", "cell": "Number 6 of 6. One cell's values scatter about the glass's.", "atoms_in_the_cell": {"Ge": 21, "P": 10, "Se": 71}, "structure": {"method": "A learned potential's quench, last relaxed in r²SCAN+rVV10 by our DFT code.", "cubic_cell_side_angstrom": 14.617, "positions_angstrom": {"Ge": [[9.13, 1.27, 7.26], [8.32, 12.29, 13.44], [12.79, 2.38, 0.34], [11.41, 5.63, 0.24], [7.85, 12.88, 2.43], [3.38, 9.19, 2.53], [9.96, 9.51, 9.85], [11.19, 3.97, 6.36], [12.26, 2.18, 8.51], [7.82, 7.25, 11.39], [0.42, 13.04, 3.92], [0.24, 7.97, 8.55], [7.65, 13.7, 5.69], [4.53, 5.9, 1.91], [1.9, 7.46, 0.05], [3.71, 1.7, 9.8], [12.03, 11.32, 12.29], [5.83, 13.91, 11.29], [13.54, 14.34, 12.51], [12.87, 4.7, 3.28], [3.62, 4.73, 8.41]], "P": [[8.46, 8.69, 4.29], [9.61, 11.24, 6.34], [1.73, 4.51, 2.93], [6.85, 3.26, 0.1], [5.58, 14.51, 0.41], [1.43, 7.34, 11.37], [12.84, 11.08, 5.05], [1.37, 1.21, 1.94], [7.04, 5.82, 8.06], [8.99, 7.37, 1.13]], "Se": [[3.21, 9.28, 13.76], [0.06, 7.08, 13.21], [9.85, 12.21, 3.1], [6.38, 4.42, 2.01], [9.87, 8.98, 6.08], [10.28, 1.18, 9.35], [9.92, 14.41, 5.56], [6.04, 6.58, 9.95], [1.37, 7.91, 2.31], [2.13, 3.48, 7.04], [12.43, 1.93, 6.13], [13.94, 11.09, 13.74], [11.71, 2.76, 2.43], [7.07, 10.46, 14.36], [3.22, 5.47, 14.6], [12.18, 13.21, 10.9], [2.62, 11.16, 5.66], [4.78, 13.26, 13.34], [6.95, 0.38, 7.54], [4.22, 12.91, 9.81], [8.89, 3.45, 6.34], [4.19, 9.74, 4.67], [9.44, 5.11, 1.42], [13.27, 6.27, 1.6], [14.09, 12.76, 6.07], [5.42, 8.09, 1.97], [6.17, 7.15, 6.37], [10.21, 8.33, 2.83], [12.07, 4.56, 8.51], [6.4, 14.25, 3.75], [6.28, 4.47, 12.83], [0.19, 4.36, 4.6], [2.79, 10.83, 0.86], [13.84, 9.04, 5.32], [11.95, 9.27, 11.12], [2.41, 14.16, 1.16], [12.85, 8.41, 7.37], [12.19, 0.15, 14.45], [0.07, 6.09, 9.99], [3.5, 1.6, 7.38], [7.85, 6.52, 4.8], [14.44, 1.72, 11.52], [3.02, 3.81, 10.57], [1.81, 7.56, 6.81], [9.78, 6.14, 10.72], [11.37, 5.71, 4.79], [2.85, 2.49, 3.02], [6.08, 11.52, 1.59], [10.53, 7.68, 14.05], [14.29, 0.61, 3.3], [3.51, 7.12, 8.38], [12.07, 3.95, 13.3], [3.48, 5.49, 4.04], [9.69, 7.42, 8.7], [8.01, 9.63, 11.24], [7.99, 14.28, 0.26], [6.75, 6.72, 13.43], [2.78, 12.86, 3.93], [0.54, 2.69, 0.39], [5.98, 1.53, 10.58], [5.79, 3.93, 7.79], [14.29, 1.2, 9.24], [2.56, 14.38, 10.63], [10.5, 11.63, 14.09], [0.68, 12.77, 12.85], [8.08, 13.13, 11.22], [7.35, 11.41, 6.27], [13.73, 11.31, 2.94], [1.06, 9.36, 10.31], [10.32, 11.45, 8.52], [5.06, 1.98, 14.16]]}}, "density": {"method": "The volume that VASP's r²SCAN+rVV10 gave after the learned potential's quench.", "known_error": "It was about 4% under the measured density in 32 chalcogenide glasses and films.", "g_per_cm3": 3.96}, "thermal_conductivity": {"method": "Calculated by the harmonic theory of Allen and Feldman, in r²SCAN+rVV10 without spin, by our plane-wave PAW DFT code. That relaxed the cell's atoms again at its volume, to 0.003 eV/Å, and found its force constants by perturbation theory, at 300 eV and Γ. They were interpolated to 4×4×4 wavevectors, with the long-ranged forces of the Born charges. A mode's diffusivity sums its couplings to the others by the heat flux, and we gave that sum's delta function a Gaussian's standard deviation of 0.4 meV, which is four spacings of the lower half of the modes. The modes have Bose–Einstein statistics, and the structure is frozen at every temperature. Anharmonicity, the long free paths of sound waves, any electrons' heat and a film's interfaces are left out.", "known_error": "It usually reads low, and it failed its check on changes. For about 35 chalcogenide glasses and films at room temperature, it gave a median of about 0.75 of the measured value, and 0.6 to 1.15 for eight in ten. Most bulk selenides read about 0.7, as did Ge₂Sb₂Te₅, the best-measured film, while one laboratory's films and two Te-rich glasses mostly read high. It followed the changes among bulk Ge–Ga–Se glasses, but among like tellurides it did worse than assuming none. Other temperatures are unchecked, and many such glasses soften or crystallise below 600 K.", "at_300_k_w_per_m_k": 0.13, "along_x_y_and_z_at_300_k_w_per_m_k": [0.108, 0.142, 0.139], "by_temperature_w_per_m_k": {"100 K": 0.116, "150 K": 0.123, "200 K": 0.127, "250 K": 0.129, "300 K": 0.13, "400 K": 0.131, "500 K": 0.131, "600 K": 0.132}}, "dielectric_response": {"method": "Perturbation theory in r²SCAN+rVV10 by our DFT code, on one shifted k-point, with the ions' part from the harmonic modes at Γ. One soft mode can dominate that part in a cell.", "known_error": "These weren't checked against measurements, and defect levels in a quenched cell's gap can inflate them. In 99 chalcogenide cells the electronic constant was a median 6% above that of a method in VASP, and the static one 9%.", "electronic_dielectric_constant": 6.45, "static_dielectric_constant": 8.58, "mean_born_charges_e": {"Ge": 2.38, "P": 1.64, "Se": -0.93}}, "run_times": ["r²SCAN+rVV10 relaxation, perturbation theory with a field and Allen–Feldman sums in our DFT code (102 atoms): 960 s on 16 vCPUs (AMD EPYC)."]}